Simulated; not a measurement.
{"formula": "Sr4Y3F17", "space_group": "P1", "property": "spin–orbit splittings at the band edges", "method": {"name": "r²SCAN with spin–orbit coupling", "program": "dft", "known_error": "In our tests on 11 semiconductors with no atom heavier than tellurium, r²SCAN's split-off energies were typically 5% under the measured ones (in Carrier and Wei, arXiv:cond-mat/0403409), while its gaps are usually too narrow, and its spin splittings have had only one test against measurement (Sakano et al., arXiv:1205.3005)."}, "notes": ["The bands, and so the gap, were made self-consistent with spin–orbit coupling, with no atom moved.", "Coordinates of k are in the reciprocal axes of the conventional cell.", "The remaining notes are on the crystal's structure and ground state.", "The gap of a halide in r²SCAN is typically 25 to 35% too narrow, by our tests."], "structure": {"cell": {"a": 8.978, "b": 8.976, "c": 9.016, "alpha": 73.23, "beta": 72.82, "gamma": 73.05}, "sites": [["Sr", "1a", 0, 0, 0], ["Sr", "1a", 0.0421, 0.6352, 0.7751], ["Sr", "1a", 0.1974, 0.9481, 0.3508], ["Sr", "1a", 0.2472, 0.5878, 0.1515], ["Sr", "1a", 0.3493, 0.2048, 0.9389], ["Sr", "1a", 0.4107, 0.8445, 0.7319], ["Sr", "1a", 0.5708, 0.1627, 0.3035], ["Sr", "1a", 0.6096, 0.7957, 0.094], ["Y", "1a", 0.1482, 0.2884, 0.574], ["Y", "1a", 0.4803, 0.5147, 0.4988], ["Y", "1a", 0.6879, 0.4384, 0.883], ["Y", "1a", 0.7679, 0.0571, 0.6521], ["Y", "1a", 0.8336, 0.7247, 0.4271], ["Y", "1a", 0.9097, 0.3739, 0.2107], ["F", "1a", 0.0464, 0.818, 0.2578], ["F", "1a", 0.0543, 0.5539, 0.4942], ["F", "1a", 0.088, 0.1583, 0.1309], ["F", "1a", 0.1083, 0.3138, 0.3345], ["F", "1a", 0.1329, 0.4438, 0.0145], ["F", "1a", 0.1679, 0.7595, 0.9035], ["F", "1a", 0.2192, 0.1092, 0.7864], ["F", "1a", 0.267, 0.4113, 0.688], ["F", "1a", 0.2809, 0.7298, 0.5865], ["F", "1a", 0.2965, 0.9083, 0.0437], ["F", "1a", 0.3277, 0.07, 0.4939], ["F", "1a", 0.3522, 0.3875, 0.3921], ["F", "1a", 0.3783, 0.6889, 0.2955], ["F", "1a", 0.4411, 0.0403, 0.1788], ["F", "1a", 0.4712, 0.3531, 0.0613], ["F", "1a", 0.504, 0.5179, 0.7362], ["F", "1a", 0.5087, 0.6479, 0.9654], ["F", "1a", 0.5591, 0.2464, 0.5791], ["F", "1a", 0.5566, 0.979, 0.8313], ["F", "1a", 0.5845, 0.7324, 0.4179], ["F", "1a", 0.6387, 0.4515, 0.2693], ["F", "1a", 0.6549, 0.9412, 0.5279], ["F", "1a", 0.6966, 0.21, 0.8292], ["F", "1a", 0.7531, 0.6521, 0.6962], ["F", "1a", 0.7804, 0.4611, 0.4783], ["F", "1a", 0.7592, 0.9262, 0.2084], ["F", "1a", 0.795, 0.2515, 0.0802], ["F", "1a", 0.8162, 0.5517, 0.9931], ["F", "1a", 0.8422, 0.1568, 0.3865], ["F", "1a", 0.8519, 0.8825, 0.8693], ["F", "1a", 0.9158, 0.6215, 0.2082], ["F", "1a", 0.9506, 0.8528, 0.553], ["F", "1a", 0.9543, 0.3621, 0.7789], ["F", "1a", 1.0025, 0.1087, 0.626]], "relaxed_in": "r²SCAN", "starting_structure": "a guess, made by putting other elements into another crystal's structure, and relaxing or resizing it with learned potentials"}, "values": {"r²SCAN_gap_without_the_coupling_eV": 7.34, "r²SCAN_gap_with_the_coupling_eV": 7.34, "valence_top_at": "zone-boundary point k = (0.5, 0, 0)", "conduction_bottom_at": "Γ", "valence_spin_splitting_meV": 0, "valence_spin_splitting_coefficient_α_eV_Å": "under 0.05", "conduction_spin_splitting_meV": 0, "conduction_spin_splitting_coefficient_α_eV_Å": "under 0.05"}, "ground_state": {"method": "r²SCAN", "program": "dft", "energy_above_hull_meV_per_atom": 0, "magnetic_order": "none"}, "notes_on_the_results": {"notes": ["Without the coupling, the valence edge at the zone-boundary point k = (0.5, 0, 0) has three levels within 80 meV. With it, the second pair of levels there lies 32 meV lower than the first, and the third 98 meV lower. The closest fit to one threefold level has a split-off energy of 48 meV. That doesn't count as a value, since unrelated levels can fit so small an energy by chance.", "Without the coupling, the conduction edge isn't a threefold level that lies clear of the other bands, so it gets no split-off energy.", "Spins at the valence edge: the band's two branches lie within 1 meV of each other. Near the zone-boundary point k = (0.5, 0, 0) they have no splitting that is linear in k, or one with a coefficient under 0.05 eV Å.", "Spins at the conduction edge: the band's two branches lie within 1 meV of each other. Near Γ they have no splitting that is linear in k, or one with a coefficient under 0.05 eV Å."]}, "run_times": {"this_property": ["r²SCAN+SOC single point with band energies (48 atoms, 3×3×3 k-mesh, with a search for the band edges over many further k-points): 6.9 min on 16 vCPUs (AMD EPYC)."]}}